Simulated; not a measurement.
{"formula": "Ca2H3Cl", "space_group": "P-3m1", "property": "Bader charges", "method": {"name": "r²SCAN, with Bader's analysis of the density", "program": "our DFT code", "known_error": "In our tests on over 100 crystals, our DFT code's and VASP's mean charges of an element differed by 0.01 e in the median, and by about 0.3 e at most, in perchlorates, where our DFT code's match a calculation with all the electrons."}, "notes": ["A Bader charge is not an oxidation state: in a salt it's usually smaller, and in an alloy it also counts how the atoms share the space.", "Our own script averages the atoms' charges, and gives any maximum of the density on a bond between two like atoms of a non-metal or metalloid to those atoms.", "The remaining notes are on the crystal's structure and ground state.", "The gap in r²SCAN is typically 20 to 30% too narrow, by our tests."], "values": {"mean_charges_e": {"Ca": 1.5, "H": -0.72, "Cl": -0.85}, "mean_basin_volumes_Å3": {"Ca": 12.9, "H": 9.8, "Cl": 28.7}}, "structure": {"cell": {"a": 3.84, "c": 6.563}, "sites": [["Ca", "2d", "1/3", "2/3", 0.1948], ["H", "1a", 0, 0, 0], ["H", "2d", "1/3", "2/3", 0.8444], ["Cl", "1b", 0, 0, 0.5]], "relaxed_in": "r²SCAN", "starting_structure": "a calculated one, made by putting other elements into a structure from the Materials Project or the Crystallography Open Database and relaxing it with the learned potential PET-OMat"}, "ground_state": {"method": "r²SCAN", "program": "our DFT code", "energy_above_hull_meV_per_atom": 19, "magnetic_order": "none"}, "run_times": {"this_property": ["Our DFT code, r²SCAN single point with Bader charges (6 atoms, 576 k-points): 6 s on 4 vCPUs (Intel Xeon)."]}}